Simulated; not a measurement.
{"formula": "TiCo4Zn", "space_group": "F-43m", "property": "electric field gradients and quadrupole couplings", "method": {"name": "r²SCAN", "program": "dft", "known_error": "In our tests on 74 crystals, none a known magnet or with a U, 83 quadrupole couplings lay typically 10% from the measured ones, but small ones can be far off, and in four salts with nearly degenerate d orbitals Fe's Mössbauer splittings were mostly 1.6 to 3 times too large."}, "notes": ["The gradients are for atoms at rest. Vzz is the tensor's principal value of largest size. A coupling is the size of eQVzz/h, for the isotope's tabulated quadrupole moment Q (Stone, IAEA, INDC(NDS)-0833, 2021).", "The gradients are those of the magnetic state, whose order, uneven filling of the orbitals or slight distortion can give a site a gradient or an asymmetry that the structure's symmetry forbids. Where it makes a site's atoms differ, the largest is given. An NQR line leaves out the hyperfine field of that order, which would split it.", "The remaining notes are on the crystal's structure and ground state.", "r²SCAN puts the magnetic metals Cr, Fe and Co too low in energy beside many of their compounds, so one that has been made can seem unstable, most of all where that element is among its competing phases.", "r²SCAN can give a metal moments that are too large, or that the real one lacks, and can choose the wrong order."], "values": {"sites": {"Ti": {"Vzz_1e21_V_per_m2": 0.0}, "Co": {"Vzz_1e21_V_per_m2": -5.05, "asymmetry": 0.0, "Vzz_axis": "along ⟨111⟩", "isotope": "59Co", "quadrupole_coupling_size_MHz": 51.2, "highest_NQR_line_MHz": 11.0}, "Zn": {"Vzz_1e21_V_per_m2": 0.0}}}, "structure": {"cell": {"a": 6.644}, "sites": [["Ti", "4a", 0, 0, 0], ["Co", "16e", 0.6252, 0.6252, 0.6252], ["Zn", "4c", 0.25, 0.25, 0.25]], "relaxed_in": "r²SCAN", "starting_structure": "a calculated one from the Alexandria database"}, "ground_state": {"method": "r²SCAN", "program": "dft", "energy_above_hull_meV_per_atom": 66, "magnetic_order": "ferrimagnetic"}, "notes_on_the_results": {"notes": ["Among the atoms of Co, Vzz lies along 4 different directions.", "By Löwdin's projections, Co's d orbitals hold 7.81 electrons, and dxy + dx²−y² − (dxz + dyz)/2 − dz² is +0.05, with z along the axis of Vzz. These counts move charge from anions to cations, so they compare only between sites with like neighbours, and to about 0.03 electron. A positive imbalance makes Vzz more positive, but uneven p orbitals, which aren't counted, often outweigh it."]}, "run_times": {"this_property": ["r²SCAN single point with electric field gradients (6 atoms, 5,488 k-points, spin-polarised): 25 s on 16 vCPUs (AMD EPYC).", "r²SCAN single point with electric field gradients (6 atoms, 14×14×14 k-mesh, spin-polarised): 1.9 min on 4 vCPUs (Intel Xeon).", "r²SCAN single point (6 atoms, 11×11×11 k-mesh, spin-polarised): 75 s on 4 vCPUs (Intel Xeon).", "Together these used 19 vCPU-minutes."]}}